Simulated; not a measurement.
{"formula": "Al7BN8", "space_group": "Cm", "property": "a dopant's or impurity's charge states, levels and formation energy", "of": {"defect": "Be on B's site"}, "series": ["Guests on B's site in Al7BN8 (Cm)", "Be on B's site in different crystals"], "results": {"r²SCAN": {"method": {"name": "r²SCAN supercell at one k-point, searched from several starting structures in PBEsol, corrected for its size, and set against HSE06's band edges, with the energies of the states that are stable or nearly so from a larger supercell of 240 atoms", "program": "VASP 6.6.1 for the supercells and the alignment of the band edges, and our DFT code for the host's permittivities, gap in HSE06 and competing phases, with our own scripts for the search, the relaxations and the size correction", "known_error": "As it's run here, 23 levels of single acceptors were 0.20 eV from measured ones on average, or 48% of their mean depth, and mostly too deep. It gave no value for 1 more, which may be the harder ones. The tests of the method as it's run here weren't blind: the calculation, and our rules for which values count, were refined after results on those cases had been seen, though nothing was fitted to them. With earlier builds and no larger supercell, a blind test missed our pass mark on 15 acceptors, whose depths were 0.20 eV from measured ones on average (75% of the mean depth), and mostly too large. Localised holes have come out as much as 0.8 eV too deep, which for Zn in Ga₂O₃ was 108% of the measured depth. Formation energies were checked only for 8 interstitial 3d metals in Si, and were 0.43 eV (16%) from measured ones on average, and mostly too low.", "formation_energies": "They are VASP's, all lowered by 0.02 eV, which is our DFT code's difference from it on single points at a charge of −1, each with its own elements. That is because VASP's PAW files here are lighter."}, "values": {"host_band_gap_in_HSE06_eV": 5.08, "stable_charges": [0, -1], "further_charges_may_be_stable": true, "transition_levels": [{"charges": "0/-1", "rests_on": "the carrier's orbital in the distorted cell without it, which avoids self-interaction", "above_valence_band_eV": 1.06, "below_conduction_band_eV": 4.02, "kind": "hole localised at the defect"}], "formation_energy_with_fermi_level_at_valence_band_top_eV": {"0": 0.06, "-1": 1.12}, "formation_energy_with_fermi_level_in_mid_gap_eV": -1.43, "growth_for_these_energies": {"favours_the_defect": "most", "chemical_potentials_from_elements_at_0_K_eV": {"Be": -1.33, "B": -1.72}, "in_equilibrium_with": ["the phases into which the crystal would decompose, in its place", "N₂ gas at 1000 K and 1 bar", "solid Be₃N₂ from the Materials Project", "solid BN from the Materials Project"]}, "unpaired_electrons": {"0": 1, "-1": 0}, "capture_of_a_carrier": {"charge_before": 0, "captures": "electron", "zero_phonon_line_eV": 4.02, "relaxation_energy_eV": 1.05, "mean_phonon_energy_meV": 69, "huang_rhys_factor": 15.1, "classical_barrier_to_nonradiative_capture_eV": 2.12, "emission_peak_if_radiative_eV": 2.98, "emission_width_at_300_K_eV": 0.68}}, "bader_charges": {"method": "Bader's partition of r²SCAN's density in our DFT code, on VASP's structures and spins, in units of e. They are usually much smaller than formal charges.", "by_the_cell's_charge": {"−1": {"guest": 1.73, "atom_that_it_replaces": 2.16, "nearest_neighbours": [{"element": "N", "count": 4, "mean_charge": -2.49, "in_the_perfect_crystal": -2.41}]}}}, "second_code": {"method": "Our DFT code repeated the stable states in r²SCAN as single points on VASP's structures and spins, with its own PAW files and its own energies of the elements. It then searched each for a lower electronic state, with the spin free and the atoms held. The structures, the band edges, any change in a larger supercell and any hydrogen-like estimate are taken from the first calculation, so those aren't checked. For a localised carrier only the closed shell at its structure was repeated, since its energy is taken from that.", "levels_above_valence_band": {"(0/−1)": {"VASP_eV": 1.06, "dft_eV": 1.04, "difference_as_percent_of_the_gap": -0.4}}, "formation_energy_from_the_elements_in_mid_gap": {"VASP_eV": -1.03, "dft_eV": -1.04, "difference_as_percent": -1.9}, "search_by_charge": {"−1": "It found no state more than 0.05 eV lower."}}}, "HSE06": {"method": {"name": "HSE06 supercell at one k-point, with the atoms relaxed from where r²SCAN left them after a search in PBEsol, and from its own state with a further hole, and corrected for its size, with r²SCAN's changes of energy in a larger supercell of 240 atoms", "program": "Our DFT code, after the semilocal runs in VASP 6.6.1, with our own scripts for the search, the relaxations and the size correction", "known_error": "As it's run here, 22 levels of single acceptors were 0.12 eV from measured ones on average, or 29% of their mean depth. It gave no value for 2 more, which may be the harder ones. The tests of the method as it's run here weren't blind: the calculation, and our rules for which values count, were refined after results on those cases had been seen, though nothing was fitted to them. It usually binds a localised hole less deeply than the study in r²SCAN does."}, "values": {"host_band_gap_eV": 5.04, "stable_charges": [0, -1], "further_charges_may_be_stable": true, "transition_levels": [{"charges": "0/-1", "above_valence_band_eV": 0.76, "below_conduction_band_eV": 4.28}], "capture_of_a_carrier": {"charge_before": 0, "captures": "electron", "zero_phonon_line_eV": 4.28, "relaxation_energy_eV": 1.14, "mean_phonon_energy_meV": 70, "huang_rhys_factor": 16.2, "classical_barrier_to_nonradiative_capture_eV": 2.18, "emission_peak_if_radiative_eV": 3.15, "emission_width_at_300_K_eV": 0.71}}}, "DD-RSH-CAM": {"method": {"name": "DD-RSH-CAM supercell at one k-point, with the atoms relaxed from where r²SCAN left them after a search in PBEsol, and from its own state with a further hole, and corrected for its size, with r²SCAN's changes of energy in a larger supercell of 240 atoms", "program": "Our DFT code, after the semilocal runs in VASP 6.6.1, with our own scripts for the search, the relaxations and the size correction", "known_error": "As it's run here, 20 levels of single acceptors were 0.53 eV from measured ones on average, or 122% of their mean depth, and mostly too deep. We count that as a miss. It gave no value for 4 more, which may be the harder ones. The tests of the method as it's run here weren't blind: the calculation, and our rules for which values count, were refined after results on those cases had been seen, though nothing was fitted to them. Localised holes have come out over 1 eV too deep, which for Li in MgO is over 150% of the measured depth."}, "values": {"host_band_gap_eV": 5.89, "stable_charges": [1, 0, -1], "further_charges_may_be_stable": true, "transition_levels": [{"charges": "+1/0", "above_valence_band_eV": 0.0, "below_conduction_band_eV": 5.89}, {"charges": "0/-1", "above_valence_band_eV": 1.49, "below_conduction_band_eV": 4.4}], "capture_of_a_carrier": {"charge_before": 0, "captures": "electron", "zero_phonon_line_eV": 4.4, "relaxation_energy_eV": 1.15, "mean_phonon_energy_meV": 72, "huang_rhys_factor": 16.0, "classical_barrier_to_nonradiative_capture_eV": 2.31, "emission_peak_if_radiative_eV": 3.26, "emission_width_at_300_K_eV": 0.72}}}}, "agreement": "The functionals r²SCAN, HSE06 and DD-RSH-CAM agree that this defect can turn negative (an acceptor level), but not on whether it can also turn positive (a donor level): in r²SCAN and HSE06 it is stable at a charge of 0 and −1; in DD-RSH-CAM at +1, 0 and −1. A level counts here however deep it is, and needn't dope the crystal. In r²SCAN a state at a disputed charge isn't counted, so that difference may not be real. Further charges may be stable in each. The one level that can be compared is (0/−1): r²SCAN, HSE06 and DD-RSH-CAM put it 21%, 15% and 25% of the way up their gaps, and differ by 10% of the gap. These results aren't independent: the hybrids start from r²SCAN's structures and spins, from each other's, or from their own with a further hole, and try no other charge, and r²SCAN takes HSE06's band edges.", "formation_energy_from_the_elements_in_mid_gap": {"about": "The guest comes from its element at 0 K, and any atom that it replaces returns to its own, so no compound limits their chemical potentials. The Fermi level is in the middle of HSE06's gap, and each method has its own lowest charge there. The elements have r²SCAN's structures and magnetic orders in each method, but for weak moments and moves worth under 0.05 eV, and any change that r²SCAN found in a larger supercell is added in each, unless the notes on HSE06 say otherwise. Unless it's noted otherwise, the r²SCAN and rev-vdW-DF2 values are VASP's, shifted by our DFT code's difference from it on single points in r²SCAN. The HSE06 value comes from the same code and supercells as its levels, with no dispersion forces. The rev-vdW-DF2 value comes from single points in VASP on r²SCAN's structures and spins, at each charge within 0.5 eV of the lowest in r²SCAN. HSE06's and rev-vdW-DF2's formation energies haven't been checked against measurements.", "r²SCAN": {"program": "VASP, shifted towards our DFT code", "charge": -1, "energy_eV": -1.04}, "HSE06": {"program": "our DFT code", "charge": -1, "energy_eV": -1.01, "by_charge_with_fermi_level_at_valence_band_top_eV": {"0": 0.75, "−1": 1.51}}, "rev-vdW-DF2": {"program": "VASP, shifted towards our DFT code", "charge": -1, "energy_eV": -0.93}, "agreement": {"on_the_sign": "they agree", "spread_eV": 0.11, "spread_as_percent_of_the_mean_size": 11}}, "explaining_quantities": {"about": "These are for the first supercell, and the charges that came out stable, except those whose energy is only an estimate. Each functional relaxes from the last one's structure, and stops once it's predicted to gain under 8 meV more (16 in r²SCAN, after its first step), so distances may be a few hundredths of an Å off its own minimum, or still the last one's. One k-point can split bonds that should be equal, by as much as 6% for a soft centre in a narrow gap, and so a splitting of that size doesn't show a real distortion. A guest's move off its site may be false too. Orbitals are Kohn–Sham ones at the supercell's one k-point, which misses the band edges, and count from that functional's own valence-band top with no correction for the cell's charge, so they aren't transition levels. The nearest atoms needn't all be bonded.", "host_band_edges_on_r²SCAN's_structure_with_the_mean_potentials_aligned": {"r²SCAN": {"valence_band_top_eV": 0.0, "conduction_band_bottom_eV": 4.35}, "HSE06": {"valence_band_top_eV": -0.65, "conduction_band_bottom_eV": 4.43}}, "host_static_permittivity_in_r²SCAN_principal_values": [8.9, 9.5, 9.6], "r²SCAN": {"moments_and_shares": "within VASP's atomic spheres", "nearest_atoms_of_the_replaced_atom_Å": {"N": [1.63, 1.68, 1.71, 1.71]}, "by_charge": {"0": {"nearest_atoms_Å": {"N": [1.69, 1.72, 1.73, 2.69]}, "guest_off_its_site_Å": 0.44, "largest_move_of_a_host_atom_Å": 0.53, "percent_of_the_trapped_carrier_on_the_guest": 1}, "-1": {"no_atom_moved_in_this_functional": true, "nearest_atoms_Å": {"N": [1.78, 1.87, 1.88, 1.9]}, "guest_off_its_site_Å": 0.01, "largest_move_of_a_host_atom_Å": 0.19, "the_cell's_moment_μB": 0, "highest_filled_orbital": {"eV": 0.01, "percent_on_the_guest": 1}, "lowest_empty_orbital": {"eV": 5.1, "percent_on_the_guest": 0}}}}, "HSE06": {"moments_and_shares": "Hirshfeld's and Voronoi's, in our DFT code", "nearest_atoms_of_the_replaced_atom_Å": {"N": [1.63, 1.68, 1.71, 1.71]}, "by_charge": {"0": {"nearest_atoms_Å": {"N": [1.69, 1.72, 1.73, 2.72]}, "guest_off_its_site_Å": 0.44, "largest_move_of_a_host_atom_Å": 0.57, "the_cell's_moment_μB": 1, "moment_on_the_guest_μB": 0.01, "highest_filled_orbital": {"eV": -0.17, "percent_on_the_guest": 0}, "lowest_empty_orbital": {"eV": 1.67, "percent_on_the_guest": 3}}, "-1": {"nearest_atoms_Å": {"N": [1.78, 1.87, 1.88, 1.9]}, "guest_off_its_site_Å": 0.01, "largest_move_of_a_host_atom_Å": 0.19, "the_cell's_moment_μB": 0, "highest_filled_orbital": {"eV": -0.02, "percent_on_the_guest": 1}, "lowest_empty_orbital": {"eV": 5.79, "percent_on_the_guest": 0}}}}, "DD-RSH-CAM": {"moments_and_shares": "Hirshfeld's and Voronoi's, in our DFT code", "nearest_atoms_of_the_replaced_atom_Å": {"N": [1.63, 1.68, 1.71, 1.71]}, "by_charge": {"+1": {"nearest_atoms_Å": {"N": [1.63, 1.73, 1.73, 1.94]}, "guest_off_its_site_Å": 0.35, "largest_move_of_a_host_atom_Å": 0.94, "the_cell's_moment_μB": 0, "highest_filled_orbital": {"eV": -0.19, "percent_on_the_guest": 0}, "lowest_empty_orbital": {"eV": 4.41, "percent_on_the_guest": 1}}, "0": {"nearest_atoms_Å": {"N": [1.7, 1.72, 1.73], "Al": [2.73]}, "guest_off_its_site_Å": 0.46, "largest_move_of_a_host_atom_Å": 0.59, "the_cell's_moment_μB": 1, "moment_on_the_guest_μB": 0.01, "highest_filled_orbital": {"eV": -0.18, "percent_on_the_guest": 0}, "lowest_empty_orbital": {"eV": 2.93, "percent_on_the_guest": 4}}, "-1": {"nearest_atoms_Å": {"N": [1.79, 1.87, 1.89, 1.9]}, "guest_off_its_site_Å": 0.01, "largest_move_of_a_host_atom_Å": 0.19, "the_cell's_moment_μB": 0, "highest_filled_orbital": {"eV": -0.03, "percent_on_the_guest": 1}, "lowest_empty_orbital": {"eV": 6.68, "percent_on_the_guest": 0}}}}}, "structure": {"host": {"relaxed_in": "r²SCAN", "relaxed_by": "our DFT code", "cell": {"a": 9.766, "b": 6.092, "c": 7.183, "beta": 132.7}, "sites": [["Al", "2a", 0, 0, 0], ["Al", "2a", 0.0951, 0, 0.6771], ["Al", "2a", 0.5158, 0, 0.004], ["Al", "4b", 0.2637, 0.2519, 0.5113], ["Al", "4b", 0.3422, 0.2447, 0.1726], ["B", "2a", 0.5887, 0, 0.6741], ["N", "2a", 0.3234, 0, 0.0039], ["N", "2a", 0.4203, 0, 0.671], ["N", "2a", 0.7938, 0, 0.9766], ["N", "2a", 0.9055, 0, 0.6749], ["N", "4b", 0.0727, 0.2707, 0.5221], ["N", "4b", 0.1504, 0.2458, 0.1743]], "starting_structure": "an ordered model of a disordered alloy, made by putting other elements into a structure from the Materials Project or the Crystallography Open Database and relaxing it with the learned potential PET-OMat"}, "defect_in_r²SCAN": {"supercell_vectors_Å": [[9.766, 0.0, 0.005], [4.883, -9.137, 0.003], [-0.018, 0.0, -10.558]], "the_16_nearest_atoms_from_the_guest_by_charge_Å": {"0": [["N", -1.64, 0.36, -0.21], ["N", 0.66, 0.35, 1.55], ["N", 0.73, -1.17, -1.05], ["N", 0.87, 2.22, -1.25], ["Al", 0.16, -2.73, -0.18], ["Al", -2.25, 0.38, 1.56], ["Al", 0.16, -1.2, 2.49], ["Al", -2.31, -1.16, -1.06], ["Al", 2.53, 0.37, 1.55], ["Al", 2.61, -1.15, -1.07], ["Al", 0.15, -1.13, -2.84], ["Al", 0.15, 1.92, 2.45], ["Al", -2.28, 1.9, -1.05], ["N", -1.68, -2.66, -0.19], ["N", 3.16, 0.4, -0.2], ["N", 0.79, -2.68, 1.55]], "-1": [["N", -1.78, 0.01, -0.01], ["N", 0.56, 0.01, 1.79], ["N", 0.64, -1.54, -0.87], ["N", 0.64, 1.56, -0.88], ["Al", -2.34, 0.01, 1.75], ["Al", -2.4, -1.53, -0.85], ["Al", -2.4, 1.54, -0.85], ["Al", 2.42, 0.01, 1.75], ["Al", 0.05, -1.51, -2.64], ["Al", 0.04, 1.52, -2.64], ["Al", 2.51, -1.52, -0.86], ["Al", 0.05, -3.06, 0.02], ["Al", 2.51, 1.54, -0.86], ["N", 3.08, 0.01, 0.02], ["Al", 0.05, 3.08, 0.01], ["Al", 0.05, -1.55, 2.67]]}}}, "notes": {"on all the methods": ["Charges from +1 to −1 were calculated, in a supercell of 96 atoms whose images lie 9.8 Å apart. There, at one mean-value k-point, away from Γ, VASP relaxed 21 defect structures with PBEsol, and then, with r²SCAN, the best at each charge that the defect held. A relaxation stops, often at its first step in the second functional, once it is predicted to gain under 4 meV more in the first or 8 meV in the second (16 after its first step), and that gain is counted. One that runs out of steps may have up to 50 meV left. The size correction (after Kumagai and Oba) uses a static permittivity of 8.9 to 9.6 by axis. Of the structures in PBEsol, 4 began from random distortions, at a charge of −1. Where PBEsol left other forms near the best there, the lowest few were relaxed in r²SCAN too. Last, one in PBEsol began from the best structure of a nearby charge. That stage found no clearly lower state that is counted.", "Only the nearest neighbours are listed, so longer bonds may be left out.", "Every value leaves out spin–orbit coupling, which in r²SCAN hardly changes the host's gap.", "The host was relaxed with its symmetry kept. On a coarser k-mesh that both codes took, VASP's gap with the supercell's PAW files differs from our DFT code's in HSE06 by −0.005 eV (−0.1%), and in DD-RSH-CAM by −0.019 eV (−0.3%).", "DD-RSH-CAM's share of exact exchange comes from the electronic permittivity in r²SCAN, and wasn't made self-consistent. Fitted to the screening in the random-phase approximation on r²SCAN's bands, its inverse range is 1.45 Å⁻¹.", "The search can still miss a lower structure. In 91 settled defects of a random sample, twelve further random starting structures at each charge that they held lowered the least energy at some Fermi level by over 0.1 eV in 11, in r²SCAN's first supercell. The median of those falls was 0.4 eV (17% of the gap), and the largest 1.9 eV. Counting unstable charges too, 27 of 424 states fell by over 0.1 eV. This record's values include no such further random structures.", "To scale any error here, 0.1 eV is 2% of this crystal's gap in HSE06. The tests and other runs of ours that the methods' notes cite mostly used earlier builds of the programs."], "on r²SCAN": ["Aligned by the mean electrostatic potential, HSE06's valence-band top lies 0.65 eV below r²SCAN's, and its conduction-band bottom 0.08 eV above r²SCAN's, whose gap is 4.35 eV with the supercell's settings. Unless it is said below, a deep level stays put while those edges move, so its depth changes by that edge's shift.", "With r²SCAN, VASP also relaxed the states that are stable or nearly so in a larger supercell, of 240 atoms whose images lie 14.4 Å apart, and corrected them likewise. That changed their energies by −0.03 eV at 0 with the hole trapped and −0.04 eV at −1. The results include those changes, while the structures and the relaxation that follows a capture are the first cell's. Any other charge takes the change of the nearest one that was repeated without a trapped carrier. Counting from the valence-band top, the first cell alone gave (0/−1) at 1.07 eV.", "At the level (0/−1) the hole is localised on a single N (one with 3 Al and 1 Be neighbours). Its energy is taken from the orbital that it empties, in the distorted cell with that orbital filled, since r²SCAN would spread it out, and moves with the valence-band top from r²SCAN to HSE06. It isn't known whether the defect can turn positive, since no starting structure put a second hole into the first one's distortion.", "At a charge of −1, it has 4 N at 1.78 to 1.90 Å, where B had 4 N at 1.63 to 1.71 Å. At a charge of 0 the defect has the localised hole. 68% of its orbital is on one N. The N's 3 bonds to Al, of 1.86 Å, lengthen by 0.01 Å, and its bond to Be, of 1.90 Å, lengthens by 0.78 Å. The N moves 0.40 Å relative to those neighbours.", "These energies put the crystal 135 meV per atom above its competing phases of other formulas, so it is taken as level with them, which narrows the chemical potentials' range or fixes them.", "At a charge of 0 the defect can capture an electron from the conduction-band bottom, which frees 4.02 eV. The atoms then move, by 2.2 amu^½ Å in mass-weighted distance, and give 1.05 eV to phonons, so the emission peaks at 2.98 eV. Of that relaxation, 0.22 eV is the correction for the cell's size, mostly for the ions' polarisation beyond it. The motion and its forces are only those within the cell. By the forces that set off that motion, the phonons' mean energy is 69 meV, and so the Huang–Rhys factor is 15. That makes the band 0.63 eV wide at half its height in the cold, and 0.68 eV at 300 K. The two states' parabolas cross 2.1 eV up, which is the classical barrier to capture without light. Any error in HSE06's gap passes into these energies. Stiff modes rule the phonons' mean energy, so the Huang–Rhys factor is a lower bound. The electron is taken from its band's edge, though by this method it first traps itself in this crystal, by perhaps 0.32 eV, which would lower the zero-phonon line by as much. In our tests of an earlier version of this method in GaN, emission peaks were 0.15 to 0.9 eV too low, or 4 to 26% of its gap.", "These further numbers aren't settled. A state at a charge of +1 isn't counted, since this method can't put a further, loosely held hole on the same footing as the trapped first one. If it is counted, then by r²SCAN's own states, at +1, 0 and −1, without the trapped one, (+1/−1) lies 0.20 eV above the valence-band top.", "N₂ is taken as no richer than at 1000 K and 1 bar, and all else is at 0 K. With the Fermi level less than 3.97 eV below the conduction-band bottom its energy is below zero, so it would form until it had pushed the Fermi level back. No growth is in equilibrium with so unstable a crystal. ", "HSE06 often makes so wide a gap too narrow, by a few tenths of an eV or, in the widest, by over 2 eV, so levels may lie further from one edge or both than is given, and one just inside the true gap may be missed. The edges' error also passes into the formation energies of charged states, and of those with a shallow or localised carrier.", "The chemical potentials rest on energies at 0 K in r²SCAN, by our DFT code, of the elements, the host and any competing phases, each relaxed within its symmetry and searched for lower magnetic states in small cells. Those phases were picked from lists of known and predicted crystals by earlier calculations and learned potentials' estimates, so one may have been missed. Unmeasured cells that seem to be only the host with a little of the guest weren't counted."], "on HSE06": ["Our DFT code then relaxed the perfect cell and five of the defect's structures in HSE06, on the same lattice. The perfect cell's atoms moved by up to 0.01 Å, which gained 0.01 eV, and the defect's structures were given the same moves beforehand. The valence-band top and the gap of 5.04 eV are HSE06's by our DFT code for the crystal's own cell, whose atoms were relaxed likewise, but on a k-mesh and with its symmetry kept. That narrowed the gap by 0.04 eV.", "At each structure's end our DFT code searched for a lower electronic state, with the net spin free. The atoms were held in that search, so it can miss a state that is lower only once they have moved. For the states that count it found none more than 0.03 eV lower.", "At a charge of +1 the defect was also relaxed from this hybrid's state at a charge of 0, with a further hole put on another N nearby, which gave no clearly lower state with that hole trapped.", "With r²SCAN, VASP also relaxed the states that are stable or nearly so in a larger supercell, of 240 atoms whose images lie 14.4 Å apart, and corrected them likewise. That changed their energies by −0.03 eV at 0 and −0.04 eV at −1. HSE06 wasn't run in that cell, and its energies at those charges are given the same changes. Any other charge takes the change of the nearest one that was repeated without a trapped carrier. Where its own hole is spread and not trapped, that state takes the change of the one without it.", "As the Fermi level rises through the gap, the defect's charge goes from 0 to −1. (0/−1) lies 0.76 eV above the valence-band top and 4.28 eV below the conduction-band bottom. No positive state was found to be stable in the gap.", "Counting from the valence-band top, the study from r²SCAN's energies, in HSE06's gap of 5.08 eV on r²SCAN's structure, has (0/−1) at 1.06 eV. That study's energy at a charge of 0 isn't plain r²SCAN's, whose self-interaction tends to spread a carrier. The trapped hole's energy is taken from its orbital, as calculated in the same structure without that carrier.", "At a charge of −1, it has 4 N at 1.78 to 1.90 Å, where B had 4 N at 1.63 to 1.71 Å. At a charge of 0, with one unpaired electron and 68% of the atoms' spin on one N, it has 3 N at 1.69 to 1.73 Å, where B had 4 N at 1.63 to 1.71 Å (of which 1 N is now 2.72 Å away), and lies 0.4 Å off the site.", "At a charge of +1 it can rearrange, but the best such structure that was found misses being stable by 0.47 eV where it comes nearest: it has 4 N at 1.63 to 1.94 Å, where B had 4 N at 1.63 to 1.71 Å, and lies 0.4 Å off the site, and one Al atom has moved 0.9 Å away from the defect's site.", "The defect's own relaxation in HSE06 gained 0.03 eV at +1, 0.01 eV at 0 and 0.00 eV at −1. With self-interaction taken out, the study in r²SCAN traps a hole 1.06 eV from the valence-band top, at a charge of 0. Methods can differ by half an eV or more on such a carrier, even on one structure.", "At a charge of 0 the defect can capture an electron from the conduction-band bottom, which frees 4.28 eV. The atoms then move, by 2.4 amu^½ Å in mass-weighted distance, and give 1.14 eV to phonons, so the emission peaks at 3.15 eV. Of that relaxation, 0.21 eV is the correction for the cell's size, mostly for the ions' polarisation beyond it. The motion and its forces are only those within the cell. By the forces that set off that motion, the phonons' mean energy is 70 meV, and so the Huang–Rhys factor is 16. That makes the band 0.66 eV wide at half its height in the cold, and 0.71 eV at 300 K. The two states' parabolas cross 2.2 eV up, which is the classical barrier to capture without light. Any error in HSE06's gap passes into these energies. Stiff modes rule the phonons' mean energy, so the Huang–Rhys factor is a lower bound. This hybrid's light, as it's calculated here, wasn't checked against measurement.", "HSE06 often makes so wide a gap too narrow, by a few tenths of an eV or, in the widest, by over 2 eV, so levels may lie further from one edge or both than is given, and one just inside the true gap may be missed.", "The search can miss holes that are trapped on separate anions, and the hybrid was given a further start for them only where its notes say so, on one choice of atoms. So a state with several holes may lie lower than any here, by some tenths of an eV or more, which would move or add levels on the valence band's side."], "on DD-RSH-CAM": ["Our DFT code then relaxed the perfect cell and five of the defect's structures in DD-RSH-CAM, on the same lattice. The perfect cell's atoms hardly moved. The valence-band top and the gap of 5.89 eV are DD-RSH-CAM's by our DFT code for the crystal's own cell, whose atoms were relaxed likewise, but on a k-mesh and with its symmetry kept. That hardly changed the gap. DD-RSH-CAM's share of exact exchange falls from 100% at short range to 23% at long range, which is the inverse of the crystal's electronic permittivity, and is half way between at 0.3 Å.", "At each structure's end our DFT code searched for a lower electronic state, with the net spin free. The atoms were held in that search, so it can miss a state that is lower only once they have moved. For the states that count it found none more than 0.03 eV lower.", "At a charge of +1 the defect was also relaxed from this hybrid's state at a charge of 0, with a further hole put on another N nearby, which gave no clearly lower state with that hole trapped.", "With r²SCAN, VASP also relaxed the states that are stable or nearly so in a larger supercell, of 240 atoms whose images lie 14.4 Å apart, and corrected them likewise. That changed their energies by −0.03 eV at 0 and −0.04 eV at −1. DD-RSH-CAM wasn't run in that cell, and its energies at those charges are given the same changes. Any other charge takes the change of the nearest one that was repeated without a trapped carrier. Where its own hole is spread and not trapped, that state takes the change of the one without it.", "As the Fermi level rises through the gap, the defect's charge goes from +1 to 0, then −1. (+1/0) lies 0.00 eV above the valence-band top and 5.89 eV below the conduction-band bottom. (0/−1) lies 1.49 eV above the valence-band top and 4.40 eV below the conduction-band bottom.", "Counting from the valence-band top, the study from r²SCAN's energies, in HSE06's gap of 5.1 eV, has (0/−1) at 1.06 eV. That puts (0/−1) 4.02 eV below HSE06's conduction-band bottom. That study's energy at a charge of 0 isn't plain r²SCAN's, whose self-interaction tends to spread a carrier. The trapped hole's energy is taken from its orbital, as calculated in the same structure without that carrier.", "At a charge of −1, it has 4 N at 1.79 to 1.90 Å, where B had 4 N at 1.63 to 1.71 Å. At a charge of 0, with one unpaired electron and 72% of the atoms' spin on one N, it has 3 N at 1.70 to 1.73 Å, where B had 4 N at 1.63 to 1.71 Å (of which 1 N is now 2.77 Å away), and lies 0.5 Å off the site. At a charge of +1, it has 4 N at 1.63 to 1.94 Å, where B had 4 N at 1.63 to 1.71 Å, and lies 0.3 Å off the site, and one Al atom has moved 0.9 Å away from the defect's site.", "The defect's own relaxation in DD-RSH-CAM gained 0.03 eV at +1, 0.02 eV at 0 and 0.01 eV at −1. With self-interaction taken out, the study in r²SCAN traps a hole 1.06 eV from the valence-band top, at a charge of 0. Methods can differ by half an eV or more on such a carrier, even on one structure.", "At a charge of 0 the defect can capture an electron from the conduction-band bottom, which frees 4.40 eV. The atoms then move, by 2.5 amu^½ Å in mass-weighted distance, and give 1.15 eV to phonons, so the emission peaks at 3.26 eV. Of that relaxation, 0.21 eV is the correction for the cell's size, mostly for the ions' polarisation beyond it. The motion and its forces are only those within the cell. By the forces that set off that motion, the phonons' mean energy is 72 meV, and so the Huang–Rhys factor is 16. That makes the band 0.68 eV wide at half its height in the cold, and 0.72 eV at 300 K. The two states' parabolas cross 2.3 eV up, which is the classical barrier to capture without light. Any error in DD-RSH-CAM's gap passes into these energies. Stiff modes rule the phonons' mean energy, so the Huang–Rhys factor is a lower bound. This hybrid's light, as it's calculated here, wasn't checked against measurement.", "The level (+1/0) lies so near the valence-band top that the charge +1 may not be stable.", "The search can miss holes that are trapped on separate anions, and the hybrid was given a further start for them only where its notes say so, on one choice of atoms. So a state with several holes may lie lower than any here, by some tenths of an eV or more, which would move or add levels on the valence band's side.", "This Be has no valence electron left to give once the defect's charge is −1, so at +1 the further holes are on the host's atoms."]}, "run_times": ["HSE06 single point, with a search for lower states, in our DFT code, 2 runs (96 atoms): 104 to 156 s each on 8 vCPUs (AMD EPYC, Intel Xeon).", "HSE06 relaxation, with a search for lower states, in our DFT code, 6 runs (96 atoms): 151 to 1,245 s each on 8 vCPUs (AMD EPYC, Intel Xeon).", "HSE06 band edges of the host in our DFT code (16 atoms): 18 s on 16 vCPUs (AMD EPYC).", "HSE06 relaxation of the host's own cell in our DFT code (16 atoms): 50 s on 8 vCPUs (AMD EPYC).", "HSE06 band edges of the host in our DFT code (16 atoms): 128 s on 8 vCPUs (Intel Xeon).", "DD-RSH-CAM single point, with a search for lower states, in our DFT code, 2 runs (96 atoms): 243 to 249 s each on 8 vCPUs (AMD EPYC, Intel Xeon).", "DD-RSH-CAM relaxation, with a search for lower states, in our DFT code, 6 runs (96 atoms): 151 to 4,743 s each on 8 vCPUs (AMD EPYC, Intel Xeon).", "DD-RSH-CAM band edges of the host in our DFT code (16 atoms): 27 s on 16 vCPUs (AMD EPYC).", "DD-RSH-CAM relaxation of the host's own cell in our DFT code (16 atoms): 93 s on 8 vCPUs (AMD EPYC).", "DD-RSH-CAM band edges of the host in our DFT code (16 atoms): 83 s on 8 vCPUs (AMD EPYC).", "HSE06 single point of a reference in our DFT code, 2 runs (2 to 12 atoms): 10 to 19 s each on 8 vCPUs (AMD EPYC).", "r²SCAN single point, with a search for lower states, in our DFT code, 3 runs (96 atoms): 30 to 115 s each on 8 vCPUs (AMD EPYC, Intel Xeon).", "r²SCAN single point of a reference in our DFT code, 2 runs (2 to 12 atoms): 2 to 3 s each on 8 vCPUs (AMD EPYC)."]}